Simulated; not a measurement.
{"formula": "LaAu2Zn5", "space_group": "Immm", "property": "relaxed structure and formation energy", "method": {"name": "r²SCAN", "program": "our DFT code", "known_error": "On alloys and other crystals with few anions or none in our tests, it missed measured formation enthalpies by 0.05 eV per atom and volumes by 1.5% on average. Its competing phases and elements may have used any of our builds. Put on one zero, their energies agreed within 0.13 meV per atom in nine of ten, but about one magnetic run in fifty ended in another state."}, "notes": ["A learned potential took the relaxation's first steps, and DFT finished it. No distortion of lower symmetry was looked for, except any that an order of spins or orbitals brings, so the crystal may be unstable against one.", "The values with spin–orbit coupling rest on a further run, with no atom moved. All the others leave it out. In our tests on six compounds, our DFT code and VASP differed by 0.01 eV per atom on average in the coupling's effect on the formation energy.", "The hull is built from a list of measured and predicted phases of these elements, in the same method. Most of those were relaxed by a learned potential and then loosely by DFT, which in a few left the potential's cell as it was.", "In our tests the cohesive energies of 22 transition metals missed by 0.4 eV per atom on average, and a compound carries its elements' errors in proportion.", "The states at the Fermi level are averaged over about 0.1 eV.", "A label such as Zn1 counts that element's sites, in the structure's order.", "The formation energy is relative to double hcp La, fcc Au and hcp Zn.", "Our list of phases has no other structure of this formula, so none was compared."], "structure": {"cell": {"a": 4.125, "b": 7.225, "c": 10.025}, "sites": [["La", "2a", 0, 0, 0], ["Au", "4j", 0.5, 0, 0.2466], ["Zn", "2d", 0.5, 0, 0.5], ["Zn", "8l", 0, 0.1814, 0.3665]], "relaxed_in": "r²SCAN", "before_relaxation": {"source": "a calculated one from the Alexandria database", "space_group": "Immm", "cell": {"a": 4.101, "b": 7.421, "c": 10.138}, "sites": [["La", "2a", 0, 0, 0], ["Au", "4j", 0.5, 0, 0.2443], ["Zn", "2d", 0.5, 0, 0.5], ["Zn", "8l", 0, 0.1842, 0.3659]]}}, "values": {"formation_energy_eV_per_atom": -0.415, "energy_above_hull_meV_per_atom": 36, "cohesive_energy_eV_per_atom": 2.68, "band_gap_eV": 0.0, "states_at_fermi_level_per_eV_per_atom": 0.44, "unenhanced_sommerfeld_coefficient_mJ_per_K2_per_mol_of_atoms": 1.05, "density_g_per_cm3": 9.56, "volume_Å3_per_atom": 18.68, "magnetic_order": "none", "formation_energy_with_spin_orbit_eV_per_atom": -0.429, "band_gap_with_spin_orbit_eV": 0.0, "states_at_fermi_level_with_spin_orbit_per_eV_per_atom": 0.44, "dimensions_of_bonding": 3, "is_polar": false, "nearest_neighbours_Å": {"Au–Zn": 2.54, "La–Au": 3.22}, "neighbours": {"La": "4 Au at 3.22 Å and 10 Zn (8 at 3.37 and 2 at 3.61 Å)", "Au": "7 Zn (1 at 2.54, 2 at 2.57 and 4 at 2.72 Å) and 2 La at 3.22 Å", "Zn1": "2 Au at 2.54 Å, 8 Zn at 2.79 Å and 2 La at 3.61 Å", "Zn2": "3 Au (1 at 2.57 and 2 at 2.72 Å), 6 Zn (4 at 2.62 to 2.79 and 2 at 3.27 Å) and 2 La at 3.37 Å"}, "lowest_mixture_of_other_formulas": [{"formula": "LaAu2Zn9", "space_group": "I4_1/amd", "share_of_atoms": 0.643, "formation_energy_eV_per_atom": -0.356, "structure_is_from": "Alexandria"}, {"formula": "LaAu2Zn2", "space_group": "I4/mmm", "share_of_atoms": 0.357, "formation_energy_eV_per_atom": -0.622, "structure_is_from": "OQMD"}], "energy_above_that_mixture_meV_per_atom": 36}, "notes_on_the_results": {"notes": ["No lower state came from starting with parallel spins."]}, "run_times": {"relaxation_and_ground_state": ["The learned potential PET-MAD, first guess at the structure, which DFT may not use (8 atoms): 17 s on 4 vCPUs (AMD EPYC).", "Our DFT code, r²SCAN single point, 5 runs (8 atoms): from 8 s (288 k-points, light settings) to 19 s (576 k-points) on 4 vCPUs (AMD EPYC), summing to 71 s.", "Our DFT code, r²SCAN relaxation, 2 runs (8 atoms): 12 s (288 k-points, 6 steps) and 12 s (576 k-points, 4 steps) on 16 vCPUs (AMD EPYC).", "Our DFT code, r²SCAN single point with band energies (8 atoms, 288 k-points, bands at 244 k-points): 10 s on 16 vCPUs (AMD EPYC).", "Our DFT code, r²SCAN single point with density of states (8 atoms, 135 k-points, 1,080-point k-mesh for the density of states): 25 s on 4 vCPUs (AMD EPYC).", "Our DFT code, r²SCAN+SOC single point with density of states (8 atoms, 135 k-points, 1,080-point k-mesh for the density of states): 22 s on 16 vCPUs (AMD EPYC).", "Together these used 22 vCPU-minutes."]}}